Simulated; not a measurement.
{"series": "on amorphous Ta₂O₅ with 4.7 OH per nm²: first HfL₄ binds at O–H and loses L as HL; and in this step H₂O replaces the grafted group's L with OH, releasing HL", "what_changes": "the ligand L", "about": "These values are gathered from the members' own records, and the series may have further members that aren't given here. A pair of members is compared in the methods that have both. The methods disagree on it if two put it in opposite orders, each by more than any stated margin, and it's otherwise too close to tell if one is within that margin. Signs are counted likewise. A percentage is null where the mean size is within the margin. Agreement between methods doesn't show that they're right.", "quantities": [{"quantity": "the barrier from the lowest earlier minimum on the surface to the saddle, in eV"}, {"quantity": "the largest rise on the whole way from the reactants to the products, any desorption included, in eV", "methods_and_checks": ["Plane-wave PAW DFT on slabs in the DFT code, with no zero-point terms. A learned potential proposed the structures, r²SCAN+rVV10 converged them, and any other method is a single point on those. This sort of step missed our check against measurements. Against 4 measured apparent activation energies, of silanes with silica's OH and of water with Al–CH₃, with zero-point terms added, r²SCAN+rVV10 was off by 0.27 eV on average (31% of their mean size), and too low in 2. On the same structures the error was 0.26 eV (30%) in HSE06-D3(BJ), 0.28 eV (33%) in rev-vdW-DF2, 0.48 eV (56%) in RPBE. Of 5 differences over 0.3 eV between those cases, r²SCAN+rVV10 had the right sign in 3, and was off by 0.45 eV (55%) on average. One reference was measured in supercritical CO₂, and one is our slope through two measured rates. No barrier of a metal precursor, or on a nitride, was checked. As a rough test of energies, one molecule's ligand exchanges in r²SCAN+rVV10 released this share of a whole cycle's measured heat, which includes the film's condensation: 72% for Al₂O₃. RPBE has no dispersion term, so can put a state that dispersion binds, as it does a large adsorbed molecule, far too high. The methods' agreement is therefore also counted without it."], "members": [{"member": "Cl", "note": "Its own record lists a doubt. It counts from the gas bound at another site. It lies at whichever site of one amorphous patch its own search chose, so a difference from another member can be that of their sites.", "r²SCAN+rVV10": 1.29, "HSE06-D3(BJ)": 1.31, "rev-vdW-DF2": 1.1, "RPBE": 0.66, "ωB97M-V": 1.3}, {"member": "NEtMe", "note": "Its own record lists a doubt. It lies at whichever site of one amorphous patch its own search chose, so a difference from another member can be that of their sites.", "r²SCAN+rVV10": 0.98, "HSE06-D3(BJ)": 0.89, "rev-vdW-DF2": 0.84, "RPBE": 0.55, "ωB97M-V": 1.06}, {"member": "NMe₂", "note": "Other bonds changed too, so its value isn't this step's."}], "agreement": {"margin": 0.03, "all methods but RPBE": {"on_each_member's_sign": {"agree": 2, "disagree": 0}, "on_each_pair's_order": {"agree": 1, "disagree": 0}}, "all methods": {"on_each_member's_sign": {"agree": 2, "disagree": 0}, "on_each_pair's_order": {"agree": 1, "disagree": 0}}, "HSE06-D3(BJ) against r²SCAN+rVV10": {"on_each_member's_sign": {"agree": 2, "disagree": 0}, "on_each_pair's_order": {"agree": 1, "disagree": 0}, "mean_difference": -0.035, "mean_absolute_difference_as_percent_of_the_mean_size": 4.8, "mean_absolute_difference_in_changes_between_members_as_percent_of_their_mean_size": 35.5}, "rev-vdW-DF2 against r²SCAN+rVV10": {"on_each_member's_sign": {"agree": 2, "disagree": 0}, "on_each_pair's_order": {"agree": 1, "disagree": 0}, "mean_difference": -0.165, "mean_absolute_difference_as_percent_of_the_mean_size": 14.5, "mean_absolute_difference_in_changes_between_members_as_percent_of_their_mean_size": 16.1}, "ωB97M-V against r²SCAN+rVV10": {"on_each_member's_sign": {"agree": 2, "disagree": 0}, "on_each_pair's_order": {"agree": 1, "disagree": 0}, "mean_difference": 0.045, "mean_absolute_difference_as_percent_of_the_mean_size": 4.0, "mean_absolute_difference_in_changes_between_members_as_percent_of_their_mean_size": 22.6}, "RPBE against r²SCAN+rVV10": {"on_each_member's_sign": {"agree": 2, "disagree": 0}, "on_each_pair's_order": {"agree": 1, "disagree": 0}, "mean_difference": -0.53, "mean_absolute_difference_as_percent_of_the_mean_size": 46.7, "mean_absolute_difference_in_changes_between_members_as_percent_of_their_mean_size": 64.5}}}, {"quantity": "the saddle's energy from the gas, in eV"}, {"quantity": "the adsorption energy, in eV", "methods_and_checks": ["Plane-wave PAW DFT on slabs in the DFT code, with no zero-point terms. A learned potential proposed the structures, r²SCAN+rVV10 converged them, and any other method is a single point on those. This sort of step missed our check against measurements. Against 4 measured apparent activation energies, of silanes with silica's OH and of water with Al–CH₃, with zero-point terms added, r²SCAN+rVV10 was off by 0.27 eV on average (31% of their mean size), and too low in 2. On the same structures the error was 0.26 eV (30%) in HSE06-D3(BJ), 0.28 eV (33%) in rev-vdW-DF2, 0.48 eV (56%) in RPBE. Of 5 differences over 0.3 eV between those cases, r²SCAN+rVV10 had the right sign in 3, and was off by 0.45 eV (55%) on average. One reference was measured in supercritical CO₂, and one is our slope through two measured rates. No barrier of a metal precursor, or on a nitride, was checked. As a rough test of energies, one molecule's ligand exchanges in r²SCAN+rVV10 released this share of a whole cycle's measured heat, which includes the film's condensation: 72% for Al₂O₃. RPBE has no dispersion term, so can put a state that dispersion binds, as it does a large adsorbed molecule, far too high. The methods' agreement is therefore also counted without it."], "members": [{"member": "Cl", "note": "Its own record lists a doubt. It lies at whichever site of one amorphous patch its own search chose, so a difference from another member can be that of their sites.", "r²SCAN+rVV10": -0.95, "HSE06-D3(BJ)": -0.88, "rev-vdW-DF2": -0.8, "RPBE": -0.38, "ωB97M-V": -0.96}, {"member": "NEtMe", "note": "Its own record lists a doubt. It lies at whichever site of one amorphous patch its own search chose, so a difference from another member can be that of their sites.", "r²SCAN+rVV10": -0.88, "HSE06-D3(BJ)": -0.84, "rev-vdW-DF2": -0.82, "RPBE": -0.44, "ωB97M-V": -0.77}, {"member": "NMe₂", "note": "Its own record lists a doubt. It counts from a metastable form of the surface, which other members may not. It lies at whichever site of one amorphous patch its own search chose, so a difference from another member can be that of their sites.", "r²SCAN+rVV10": -0.9, "HSE06-D3(BJ)": -0.82, "rev-vdW-DF2": -0.8, "RPBE": -0.26, "ωB97M-V": -0.79}], "agreement": {"margin": 0.03, "all methods but RPBE": {"on_each_member's_sign": {"agree": 3, "disagree": 0}, "on_each_pair's_order": {"agree": 0, "disagree": 0, "too_close_to_tell": 3}}, "all methods": {"on_each_member's_sign": {"agree": 3, "disagree": 0}, "on_each_pair's_order": {"agree": 0, "disagree": 1, "too_close_to_tell": 2}}, "HSE06-D3(BJ) against r²SCAN+rVV10": {"on_each_member's_sign": {"agree": 3, "disagree": 0}, "on_each_pair's_order": {"agree": 2, "disagree": 0, "too_close_to_tell": 1}, "mean_difference": 0.0633, "mean_absolute_difference_as_percent_of_the_mean_size": 7.0, "mean_absolute_difference_in_changes_between_members_as_percent_of_their_mean_size": 57.1}, "rev-vdW-DF2 against r²SCAN+rVV10": {"on_each_member's_sign": {"agree": 3, "disagree": 0}, "on_each_pair's_order": {"agree": 0, "disagree": 0, "too_close_to_tell": 3}, "mean_difference": 0.103, "mean_absolute_difference_as_percent_of_the_mean_size": 11.4, "mean_absolute_difference_in_changes_between_members_as_percent_of_their_mean_size": 128.6}, "ωB97M-V against r²SCAN+rVV10": {"on_each_member's_sign": {"agree": 3, "disagree": 0}, "on_each_pair's_order": {"agree": 2, "disagree": 0, "too_close_to_tell": 1}, "mean_difference": 0.07, "mean_absolute_difference_as_percent_of_the_mean_size": 8.4, "mean_absolute_difference_in_changes_between_members_as_percent_of_their_mean_size": 171.4}, "RPBE against r²SCAN+rVV10": {"on_each_member's_sign": {"agree": 3, "disagree": 0}, "on_each_pair's_order": {"agree": 1, "disagree": 1, "too_close_to_tell": 1}, "mean_difference": 0.55, "mean_absolute_difference_as_percent_of_the_mean_size": 60.4, "mean_absolute_difference_in_changes_between_members_as_percent_of_their_mean_size": 285.7}}}, {"quantity": "the reaction energy, in eV", "methods_and_checks": ["Plane-wave PAW DFT on slabs in the DFT code, with no zero-point terms. A learned potential proposed the structures, r²SCAN+rVV10 converged them, and any other method is a single point on those. This sort of step missed our check against measurements. Against 4 measured apparent activation energies, of silanes with silica's OH and of water with Al–CH₃, with zero-point terms added, r²SCAN+rVV10 was off by 0.27 eV on average (31% of their mean size), and too low in 2. On the same structures the error was 0.26 eV (30%) in HSE06-D3(BJ), 0.28 eV (33%) in rev-vdW-DF2, 0.48 eV (56%) in RPBE. Of 5 differences over 0.3 eV between those cases, r²SCAN+rVV10 had the right sign in 3, and was off by 0.45 eV (55%) on average. One reference was measured in supercritical CO₂, and one is our slope through two measured rates. No barrier of a metal precursor, or on a nitride, was checked. As a rough test of energies, one molecule's ligand exchanges in r²SCAN+rVV10 released this share of a whole cycle's measured heat, which includes the film's condensation: 72% for Al₂O₃. RPBE has no dispersion term, so can put a state that dispersion binds, as it does a large adsorbed molecule, far too high. The methods' agreement is therefore also counted without it."], "members": [{"member": "Cl", "note": "Its own record lists a doubt. It lies at whichever site of one amorphous patch its own search chose, so a difference from another member can be that of their sites.", "r²SCAN+rVV10": 0.11, "HSE06-D3(BJ)": 0.19, "rev-vdW-DF2": 0.1, "RPBE": -0.08, "ωB97M-V": 0.13}, {"member": "NEtMe", "note": "Its own record lists a doubt. It lies at whichever site of one amorphous patch its own search chose, so a difference from another member can be that of their sites.", "r²SCAN+rVV10": -0.63, "HSE06-D3(BJ)": -0.58, "rev-vdW-DF2": -0.56, "RPBE": -1.32, "ωB97M-V": -0.62}, {"member": "NMe₂", "note": "Other bonds changed too, so its value isn't this step's."}], "agreement": {"margin": 0.03, "all methods but RPBE": {"on_each_member's_sign": {"agree": 2, "disagree": 0}, "on_each_pair's_order": {"agree": 1, "disagree": 0}}, "all methods": {"on_each_member's_sign": {"agree": 1, "disagree": 1}, "on_each_pair's_order": {"agree": 1, "disagree": 0}}, "HSE06-D3(BJ) against r²SCAN+rVV10": {"on_each_member's_sign": {"agree": 2, "disagree": 0}, "on_each_pair's_order": {"agree": 1, "disagree": 0}, "mean_difference": 0.065, "mean_absolute_difference_as_percent_of_the_mean_size": 17.6, "mean_absolute_difference_in_changes_between_members_as_percent_of_their_mean_size": 4.1}, "rev-vdW-DF2 against r²SCAN+rVV10": {"on_each_member's_sign": {"agree": 2, "disagree": 0}, "on_each_pair's_order": {"agree": 1, "disagree": 0}, "mean_difference": 0.03, "mean_absolute_difference_as_percent_of_the_mean_size": 10.8, "mean_absolute_difference_in_changes_between_members_as_percent_of_their_mean_size": 10.8}, "ωB97M-V against r²SCAN+rVV10": {"on_each_member's_sign": {"agree": 2, "disagree": 0}, "on_each_pair's_order": {"agree": 1, "disagree": 0}, "mean_difference": 0.015, "mean_absolute_difference_as_percent_of_the_mean_size": 4.1, "mean_absolute_difference_in_changes_between_members_as_percent_of_their_mean_size": 1.4}, "RPBE against r²SCAN+rVV10": {"on_each_member's_sign": {"agree": 1, "disagree": 1}, "on_each_pair's_order": {"agree": 1, "disagree": 0}, "mean_difference": -0.44, "mean_absolute_difference_as_percent_of_the_mean_size": 118.9, "mean_absolute_difference_in_changes_between_members_as_percent_of_their_mean_size": 67.6}}}]}